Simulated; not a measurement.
{"formula": "Ti3Ta4W2", "space_group": "P-1", "property": "magnetic ground state among collinear orders", "method": {"name": "r²SCAN", "program": "dft", "known_error": "On metals with no moment on V to Ni or in an f shell in our tests, it told rightly whether a magnet has a net moment or is an antiferromagnet in 4 of 7, gave moments to 7 of 18 that have no magnetic order, and made weak magnets' moments several times too large. Its competing phases and elements may have used any of our builds. Put on one zero, their energies agreed within 0.13 meV per atom in nine of ten, but about one magnetic run in fifty ended in another state."}, "notes": ["The moments are spins alone, and a site's is that within a sphere whose radius is about 0.4 of its atom's shortest bond.", "A label such as Ti1 counts that element's sites, in the structure's order.", "The values with spin–orbit coupling rest on a further run, with no atom moved and the spins started along c. All the others leave it out.", "The polarisation is averaged over about 0.1 eV.", "r²SCAN can give a metal moments that are too large, or that the real one lacks, and can choose the wrong order."], "caution": "Some of these results are doubtful; see the notes after them.", "values": {"magnetic_order": "ferromagnetic", "kind_of_order_is_decided_in_this_method": false, "net_moment_μB_per_formula_unit": 1.72, "magnetisation_T": 0.13, "site_moments_μB": {"Ti1": 0.75, "Ti2": 0.2, "Ti3": 0.12, "Ta1": 0.08, "Ta2": 0.06, "Ta4": 0.05}, "spin_polarisation_at_fermi_level_percent": 5, "with_spin_orbit": {"sizes_of_spin_moments_μB": {"Ti": {"from": 0.11, "to": 0.72}}, "net_spin_moment_μB_per_formula_unit": 1.58}, "without_it_on_the_same_k_points": {"sizes_of_spin_moments_μB": {"Ti": {"from": 0.11, "to": 0.74}}, "net_spin_moment_μB_per_formula_unit": 1.63}, "list_of_orders": [{"order": "parallel spins", "energy_meV_per_magnetic_atom": 0}, {"order": "spins opposed in none of the Ti1–Ti1 pairs at 2.72 Å, none at 4.63 Å, all of the Ti2–Ti2 pairs at 4.81 Å, none of the Ti1–Ti1 pairs at 5.45 Å and half at 7.33 Å", "energy_meV_per_magnetic_atom": 2.3}, {"order": "spins opposed in none of the Ti1–Ti1 pairs at 2.72 Å, none at 4.63 Å, all at 5.45 Å and all at 7.33 Å (0.7 μB on only half of the Ti)", "energy_meV_per_magnetic_atom": 5.5}, {"order": "spins opposed in all of the Ti1–Ti1 pairs at 2.72 Å, none at 4.63 Å, none of the Ti2–Ti2 pairs at 4.81 Å, all of the Ti1–Ti1 pairs at 5.45 Å and none at 7.33 Å", "energy_meV_per_magnetic_atom": 22}]}, "structure": {"cell": {"a": 5.64, "b": 7.073, "c": 8.427, "alpha": 97.74, "beta": 109.63, "gamma": 97.24}, "sites": [["Ti", "2i", 0.0749, 0.3358, 0.0515], ["Ti", "2i", 0.0929, 0.3196, 0.7287], ["Ti", "2i", 0.2543, 0.99, 0.5152], ["Ta", "2i", 0.0819, 0.3343, 0.3904], ["Ta", "2i", 0.2567, 0.0044, 0.1691], ["Ta", "2i", 0.4162, 0.6608, 0.286], ["Ta", "2i", 0.4222, 0.6748, 0.944], ["W", "2i", 0.2428, 0.9966, 0.8353], ["W", "2i", 0.4166, 0.6643, 0.6126]], "relaxed_in": "r²SCAN", "starting_structure": "a calculated one from the Alexandria database"}, "ground_state": {"method": "r²SCAN", "program": "dft", "energy_above_hull_meV_per_atom": 48}, "notes_on_the_results": {"notes": ["By their coarse meshes of k-points, the list's energies can be several meV off.", "The magnetic order is undecided, since the lowest states are too close to rank with confidence. One of them has opposed spins and no net moment, and the values are for another.", "This is the lowest state found from 18 collinear starts. The list's distances and energies, per magnetic atom, are from rougher runs with fewer k-points, on the structure relaxed from parallel spins. With the two compared states relaxed and with the full k-points, the best other state lies 1.4 meV per magnetic atom higher. The list leaves out further states, from +5.5 up. The atoms that count as magnetic here are 1/3 of the Ti."]}}